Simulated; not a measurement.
{"formula": "K2ReF6", "space_group": "P4_2/mnm", "property": "magnetic ground state among collinear orders", "method": {"name": "r²SCAN", "program": "dft", "known_error": "On insulators without a U in our tests, it told rightly whether a magnet has a net moment or is an antiferromagnet in 124 of 135, missed measured ordered moments by 0.4 μB on average, and gave an order to 9 of 22 that really have none. Its competing phases and elements may have used any of our builds. Put on one zero, their energies agreed within 0.13 meV per atom in nine of ten, but about one magnetic run in fifty ended in another state."}, "notes": ["The moments are spins alone, and a site's is that within a sphere whose radius is about 0.4 of its atom's shortest bond. That holds only a third to three quarters of a 4d or 5d ion's spin.", "A label such as F1 counts that element's sites, in the structure's order.", "The values with spin–orbit coupling rest on a further run, with no atom moved and the spins started along c. All the others leave it out.", "With spin–orbit coupling a gap in r²SCAN is usually too narrow, so it needn't be nearer the real one than the gap without.", "The magnetic orders were compared without spin–orbit coupling, which is strong on Re, and can change which is lowest."], "caution": "Some of these results are doubtful; see the notes after them.", "values": {"magnetic_order": "ferromagnetic", "kind_of_order_is_decided_in_this_method": false, "net_moment_μB_per_formula_unit": 3.0, "magnetisation_T": 0.21, "site_moments_μB": {"Re": 1.49, "F1": 0.07, "F2": 0.07}, "with_spin_orbit": {"sizes_of_spin_moments_μB": {"Re": 1.46}, "net_spin_moment_μB_per_formula_unit": 2.94}, "without_it_on_the_same_k_points": {"sizes_of_spin_moments_μB": {"Re": 1.49}, "net_spin_moment_μB_per_formula_unit": 3.0}, "list_of_orders": [{"order": "spins opposed in none of the Re–Re pairs at 5.50 Å and all at 6.82 Å", "energy_meV_per_magnetic_atom": 0.0}, {"order": "spins opposed in none of the Re–Re pairs at 5.50 Å and half at 6.82 Å", "energy_meV_per_magnetic_atom": 0.0}, {"order": "parallel spins", "energy_meV_per_magnetic_atom": 0}, {"order": "spins opposed in half of the Re–Re pairs at 5.50 Å and half at 6.82 Å", "energy_meV_per_magnetic_atom": 0.0}, {"order": "spins opposed in all of the Re–Re pairs at 5.50 Å and half at 6.82 Å", "energy_meV_per_magnetic_atom": 0.1}]}, "structure": {"cell": {"a": 5.499, "c": 11.196}, "sites": [["K", "4e", 0, 0, 0.3372], ["Re", "2a", 0, 0, 0], ["F", "4f", 0.2524, 0.2524, 0], ["F", "8j", 0.3288, 0.3288, 0.3709]], "relaxed_in": "r²SCAN", "starting_structure": "a calculated one from the Open Quantum Materials Database"}, "ground_state": {"method": "r²SCAN", "program": "dft", "energy_above_hull_meV_per_atom": 31}, "notes_on_the_results": {"notes": ["By their coarse meshes of k-points, the list's energies can be several meV off.", "The lowest orders that were compared lie within 1 meV per magnetic atom of each other, so in this method the crystal would order only below about 10 K, if at all, unless other pairs of spins couple more strongly.", "The crystal lies 31 meV per atom above another structure of this formula, a measured one (COD 2106284) in space group P-3m1.", "The magnetic order is undecided, since the lowest states are too close to rank with confidence. One of them has opposed spins and no net moment, and the values are for another.", "This is the lowest state found from six collinear starts. The list's distances and energies, per Re, are from rougher runs with fewer k-points, on the structure relaxed from parallel spins. With the full k-points, and relaxed only where that promised a gain, the best other state lies within 0.1 meV per Re of it. The list leaves out the state without moments, which lies at +2072.", "Without a U, the gap in r²SCAN of a compound with moments on an open d shell can be several times too narrow."]}}